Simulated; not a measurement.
{"formula": "YPd3AuB", "space_group": "P6/mmm", "property": "electric field gradients and quadrupole couplings", "method": {"name": "r²SCAN", "program": "our DFT code", "known_error": "These runs use's own PAW data, which differ from the ground state's."}, "notes": ["The gradients are for atoms at rest. Vzz is the tensor's principal value of largest size. A coupling is the size of eQVzz/h, for the isotope's tabulated quadrupole moment Q (Stone, IAEA, INDC(NDS)-0833, 2021). A site's number counts its element's sites in the structure's order.", "Spin–orbit coupling is left out, which can move the gradients at and beside Au. In our tests it moved some heavy elements' by next to nothing, and Bi's in Bi₂Se₃ by over half."], "caution": "Some of these results are doubtful; see the notes after them.", "structure": {"cell": {"a": 5.452, "c": 7.6}, "sites": [["Y", "1a", 0, 0, 0], ["Y", "1b", 0, 0, 0.5], ["Pd", "6i", 0.5, 0, 0.3073], ["Au", "2c", "1/3", "2/3", 0], ["B", "2d", "1/3", "2/3", 0.5]], "relaxed_in": "r²SCAN", "starting_structure": "a calculated one, made by putting other elements into a structure from the Materials Project or the Crystallography Open Database and relaxing it with the learned potential PET-OMat"}, "values": {"sites": {"Y1": {"Vzz_1e21_V_per_m2": 6.47, "asymmetry": 0.0}, "Y2": {"Vzz_1e21_V_per_m2": 4.34, "asymmetry": 0.0}, "Pd": {"Vzz_1e21_V_per_m2": -7.78, "asymmetry": 0.77, "isotope": "105Pd", "quadrupole_coupling_size_MHz": 124, "highest_NQR_line_MHz": 34.1}, "Au": {"Vzz_1e21_V_per_m2": -24.5, "asymmetry": 0.0, "Vzz_axis": "along c", "isotope": "197Au", "quadrupole_coupling_size_MHz": 324, "highest_NQR_line_MHz": 162}, "B": {"Vzz_1e21_V_per_m2": -0.43, "asymmetry": 0.0, "isotope": "11B", "quadrupole_coupling_size_MHz": 0.425, "highest_NQR_line_MHz": 0.212}}}, "ground_state": {"method": "r²SCAN", "program": "our DFT code", "energy_above_hull_meV_per_atom": 16, "magnetic_order": "none"}, "notes_on_the_results": {"notes": ["By Löwdin's projections in our DFT code, Au's d orbitals hold 9.67 electrons, and dxy + dx²−y² − (dxz + dyz)/2 − dz² is +0.01, with z along the axis of Vzz. These counts move charge from anions to cations, so they compare only between sites with like neighbours, and to about 0.03 electron. A positive imbalance makes Vzz more positive, but uneven p orbitals, which aren't counted, often outweigh it.", "The gradient at Pd is what is left of large parts that cancel. In our repeats of gradients over 0.3 × 10²¹ V/m² that passed our other checks, our DFT code's and VASP's sizes differed by over a quarter at 3 of 36 sites of Pd.", "The gradient at Au is less sure than the known error says. Those of linear gold(I) were 11 to 38% too small, and those of square-planar gold(III) up to 1.9 mm/s off, most of all where the measured one is near zero.", "At Y1, Y2, Pd and B, a coarser mesh of k-points may change the gradient by up to a quarter, or by 0.04 × 10²¹ V/m² where it is small."]}, "run_times": {"this_property": ["Our DFT code, r²SCAN single point with electric field gradients (12 atoms, 1,296 k-points): 43 s on 4 vCPUs (Intel Xeon).", "Our DFT code, r²SCAN single point with electric field gradients on a coarser k-mesh as a check (12 atoms, 567 k-points): 24 s on 4 vCPUs (Intel Xeon).", "Our DFT code, r²SCAN single point (12 atoms, 567 k-points): 23 s on 4 vCPUs (AMD EPYC).", "Together these used 6.0 vCPU-minutes."]}}